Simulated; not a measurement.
{"formula": "Mg2Co3Cu", "space_group": "R-3m", "property": "plasma frequency and Fermi velocity", "method": {"name": "r²SCAN", "program": "The DFT code and BoltzTraP2 26.3.1", "known_error": "In our tests on 28 metals, its plasma frequencies missed the measured ones by 13% in the median and were mostly too high, most of all in the magnets Fe and FeSn, at 1.7 and 2.6 times the measured."}, "notes": ["BoltzTraP2 interpolated the bands from 5340 irreducible k-points. The sums over the Fermi surface are at 300 K, without spin–orbit coupling. The plasma frequency is Drude's, unscreened. All electrons are taken to have one mean free path λ, which isn't calculated. Correlations that make electrons heavier are left out.", "These are the figures of the magnetic order that is given, and can change much with that order.", "The remaining notes are on the crystal's structure and ground state.", "r²SCAN puts the magnetic metals Cr, Fe and Co too low in energy beside many of their compounds, so one that has been made can seem unstable, most of all where that element is among its competing phases.", "r²SCAN can give a metal moments that are too large, or that the real one lacks, and can choose the wrong order."], "caution": "The crystal's structure or ground state is in some doubt; see the notes after the results.", "structure": {"cell": {"a": 4.754, "c": 12.382}, "sites": [["Mg", "6c", 0, 0, 0.3762], ["Co", "9d", 0.5, 0, 0.5], ["Cu", "3a", 0, 0, 0]], "relaxed_in": "r²SCAN", "starting_structure": "a calculated one from the Alexandria database"}, "values": {"plasma_frequency_eV": 6.02, "rms_fermi_velocity_1e5_m_per_s": 5.32, "resistivity_times_mean_free_path_1e-16_ohm_m2": 8.91, "lowest_plasma_frequency_eV": 5.59, "highest_plasma_frequency_eV": 6.23, "resistivity_times_mean_free_path_along_best_axis_1e-16_ohm_m2": 7.8, "resistivity_times_mean_free_path_along_worst_axis_1e-16_ohm_m2": 12.4, "spin_polarisation_of_current_percent": 52}, "ground_state": {"method": "r²SCAN", "program": "dft", "energy_above_hull_meV_per_atom": 71, "magnetic_order": "ferromagnetic", "kind_of_order_is_decided_in_this_method": false}, "notes_on_the_results": {"notes": ["The plasma frequency is 6.23 eV in the ab plane and 5.59 along c, with a root mean square of 6.02.", "The resistivity times λ is 7.80 × 10⁻¹⁶ Ω m² in the ab plane and 12.4 along c, with a harmonic mean of 8.91.", "The mean plasma frequency is 5.25 eV for the majority spin and 2.96 eV for the minority spin, which add in squares. In these sums the two spins have 0.17 and 0.49 states per eV and atom, with root-mean-square velocities of 9.24 and 3.02 × 10⁵ m/s. With one relaxation time, the current's spin polarisation is 52%, in favour of the majority spin.", "The remaining notes are on the crystal's structure and ground state.", "The magnetic order is undecided, since the lowest states are too close to rank with confidence."]}, "run_times": {"this_property": ["r²SCAN single point with band energies, 17 runs (6 atoms, 1,296 k-points, spin-polarised): from 12 s (bands at 111 k-points) to 30 s (bands at 763 k-points) on 16 vCPUs (AMD EPYC), summing to 5.5 min.", "BoltzTraP2, band interpolation and Boltzmann transport, 4 runs (6 atoms, 12 bands): from 26 s (111 irreducible k-points) to 50 s (1,834 irreducible k-points) on 4 vCPUs (AMD EPYC), summing to 2.4 min.", "BoltzTraP2, band interpolation and Boltzmann transport (6 atoms, 12 bands, 5,340 irreducible k-points): 1.9 min on 32 vCPUs (Intel Xeon).", "Together these used 2.7 vCPU-hours."]}}